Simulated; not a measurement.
{"formula": "USi3", "space_group": "Pm-3m", "property": "relaxed structure and ground state", "method": {"name": "OFR2", "program": "VASP 6.6.1", "in_general": "The crystal is relaxed with density functional theory in VASP, a plane-wave PAW code, using OFR2, a meta-GGA functional that takes the density's Laplacian in place of the orbitals' kinetic energy, with spin. DFT starts from a learned potential's guess (PET-MAD or PET-OMat) where that lies near the starting structure, and from the starting structure too where the guess goes far. A few collinear magnetic orders are tried wherever a moment survives, and the relaxation keeps the starting symmetry unless such an order lowers it. All this is at 0 K, for perfectly ordered crystals, without zero-point energy, spin–orbit coupling, a Hubbard U or long-range dispersion forces. VASP gives the energies, forces and stresses, and our own optimiser moves the atoms and the cell, with the stress corrected for the finite cutoff. In our tests 14 of 17 magnets with up to four atoms gave a result, for 4 to 38 core-hours each, and most larger ones hadn't after three hours on 16 CPUs. Its stress missed its energy's slope by enough to move the volumes of elemental H, Mn and Fe by 4 to 5%, and its forces on Zr were noisy by up to 0.08 eV/Å. Two elements that it doesn't take here converged in it to energies that seem too low by over 0.1 eV per atom, and a compound could do the same.", "caveats": ["Spin–orbit coupling, which is left out, splits the 5f bands of uranium, and DFT can miss strong correlation in them, so the real states at the Fermi level may be quite different.", "In our tests this functional took one or more elements, which it isn't run on, to energies that seem too low by over 0.1 eV per atom. A compound could do the same."]}, "notes": ["Uranium has no stable isotope, so this crystal is radioactive."], "values": {"volume_Å3_per_atom": 15.94, "density_g_per_cm3": 8.39, "formation_energy_eV_per_atom": -0.304, "band_gap_eV": 0.0, "magnetic_order": "none"}, "structure": {"cell": {"a": 3.995}, "sites": [["U", "1a", 0, 0, 0], ["Si", "3c", 0, 0.5, 0.5]], "relaxed_in": "OFR2", "starting_structure": "a measured one from the Crystallography Open Database", "before_relaxation": {"space_group": "Pm-3m", "cell": {"a": 4.036}, "sites": [["U", "1a", 0, 0, 0], ["Si", "3c", 0, 0.5, 0.5]]}}, "measured": ["Measured at an unlisted temperature: a = 4.036 Å (Fiz.-Khim. Splavov Tugoplavkikh Soedin. Toriem Uranom, page 123, 1972; COD 1539619). The relaxed volume is 3.0% smaller."], "notes_on_the_results": {"notes": ["Relaxed USi₃: space group Pm-3m, 4 atoms in the primitive cell, 15.94 Å³ per atom, 8.39 g/cm³", "Neighbours: U has 12 Si at 2.82 Å [cuboctahedron]. Si has 4 U at 2.82 Å and 8 Si at 2.82 Å [cuboctahedron]. The shortest U–U distance is 3.99 Å.", "Formation energy: −0.304 eV per atom, from α-U (space group Cmcm) and Si (space group Fd-3m).", "Magnetism: no moments survive from a start with parallel spins.", "Band gap (OFR2): none, so it is a metal. The density of states at the Fermi level, averaged over about 0.1 eV, is 0.76 per eV per atom. Spin–orbit coupling, which is left out, splits the 5f bands of uranium, and DFT can miss strong correlation in them, so the real states at the Fermi level may be quite different."]}, "run_times": {"this_calculation": ["VASP, OFR2 single point (4 atoms, 5×5×5 k-mesh, spin-polarised, light settings): 35 s on 4 vCPUs (AMD EPYC).", "The learned potential PET-OMat, finite-difference Hessian to precondition DFT's relaxation, 2 runs (4 atoms): 7 to 8 s each on 4 vCPUs.", "VASP, OFR2 relaxation (4 atoms, 500 k-points, 3 steps): 79 s on 4 vCPUs (AMD EPYC).", "VASP, OFR2 relaxation (4 atoms, 13×13×13 k-mesh, 3 steps): 1.9 min on 16 vCPUs (AMD EPYC).", "VASP, OFR2 single point with band energies (4 atoms, 686 k-points, bands at 100 k-points): 61 s on 4 vCPUs (AMD EPYC).", "Together these used 43 vCPU-minutes."]}}